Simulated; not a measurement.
{"formula": "La5Mg", "space_group": "P-62m", "property": "optical response and colour of a metal", "method": {"name": "r²SCAN", "program": "dft", "known_error": "In our tests on 21 metals, its reflectance near 633 nm missed the measured one by 4 percentage points in the median, but by 19 to 28 in copper, TiN and AuAl₂, and in an earlier test by 38 in VN."}, "notes": ["The spectrum is that of independent particles, without local fields or spin–orbit coupling. The free electrons' damping isn't calculated, but taken as 0.1 eV. The transitions between bands are smeared by 0.1 eV, and their lifetimes, which would smooth peaks and dips, are left out.", "A reflectance is a flat surface's at normal incidence, and the colour is that of its mirror reflection in daylight. They and ε are means over polarisations. The film is free-standing and has that mean ε, and the sunlight is AM1.5G. The sphere is far smaller than the wavelength, and a value for a range is a mean over photon energy.", "r²SCAN misplaces the f levels of La, so the transitions from or to them are unreliable.", "The lowest plasmon is taken as the first energy at which ε₁ rises through zero with an ε₂ under 2, or under 5 if that zero is sharp. The strongest peak of energy loss can lie far higher. Over 8 eV ε₁ often grazes zero, so the plasmon can be many eV wide, and another zero could have counted. Its energy hasn't been tested against measurement."], "structure": {"cell": {"a": 6.427, "c": 5.839}, "sites": [["La", "2c", "1/3", "2/3", 0], ["La", "3g", 0.3101, 0, 0.5], ["Mg", "1a", 0, 0, 0]], "relaxed_in": "r²SCAN", "starting_structure": "a calculated one from the Materials Project"}, "values": {"unscreened_plasma_energy_of_free_electrons_eV": 2.84, "least_unscreened_plasma_energy_over_polarisations_eV": 2.76, "polarisation_of_plasmon_and_onset": "none, as they are those of the mean ε", "lowest_plasmon_eV": 9.93, "interband_onset_eV": null, "reflectance_percent": {"450 nm": 69, "550 nm": 74, "633 nm": 73, "650 nm": 72}, "permittivity_at_633_nm": {"ε1": -19, "ε2": 24}, "interband_ε2": {"0.5 eV": 131, "0.75 eV": 71, "1 eV": 55, "1.25 eV": 48, "1.5 eV": 35, "2 eV": 23, "3 eV": 8.2, "5 eV": 3.1}, "plasmonic_quality_−ε1/ε2_at_633_nm": 0.76, "colour_CIELAB": {"L*": 89, "a*": -1, "b*": 3, "C*": 4}, "sunlight_absorbed_by_an_opaque_piece_percent": 28, "daylight_through_a_10_nm_film_percent": 21, "width_of_hyperbolic_range_eV": 0.0, "absorption_of_a_small_sphere_in_water_um2_per_um3": {"400 to 700 nm": 15, "700 to 1350 nm": 3.2}, "mean_interband_ε2_from_800_to_2500_nm": 62}, "ground_state": {"method": "r²SCAN", "program": "dft", "energy_above_hull_meV_per_atom": 46, "magnetic_order": "none"}, "notes_on_the_results": {"notes": ["The free electrons' plasma energy is 2.84 eV (2.8 across c and 3.0 along c). With the transitions between bands, the lowest plasmon lies at 9.93 eV, where the mean ε₁ rises through zero and ε₂, with the free electrons' part, is 0.64.", "The mean ε₂ of the transitions between bands is already over 1 at 0.3 eV, the lowest energy that is looked at, so no onset is given. A clear window, in which it stays under 1 just above the plasmon, is looked for only where the plasmon lies under 5 eV.", "At 633 nm, depending on the polarisation, it reflects 72% across c and 76% along c, a contrast of 4 points.", "The absorption of a small sphere of it in water has no strong, clear peak between 0.5 and 5 eV, but rises to 173 μm² per μm³ by 5 eV. The sphere's plasmon needs ε₁ near −3.5 and a small ε₂.", "The remaining notes are on the crystal's structure and ground state.", "Another structure of this formula, one from the Materials Project in space group R32, lies 26 meV per atom below the crystal."]}, "run_times": {"this_property": ["r²SCAN single point with independent-particle optics (6 atoms, 392 k-points, 149 bands, k·p interpolation between the k-points): 67 s on 4 vCPUs (AMD EPYC)."]}}